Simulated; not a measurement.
{"formula": "Sr12MgZn5", "space_group": "Immm", "property": "plasma frequency and Fermi velocity", "method": {"name": "r²SCAN", "program": "The DFT code and BoltzTraP2 26.3.1", "known_error": "In our tests on 28 metals, its plasma frequencies missed the measured ones by 13% in the median and were mostly too high, most of all in the magnets Fe and FeSn, at 1.7 and 2.6 times the measured."}, "notes": ["BoltzTraP2 interpolated the bands from 2589 irreducible k-points. The sums over the Fermi surface are at 300 K, without spin–orbit coupling. The plasma frequency is Drude's, unscreened. All electrons are taken to have one mean free path λ, which isn't calculated. Correlations that make electrons heavier are left out.", "These are the figures of the magnetic order that is given, and can change much with that order.", "The remaining notes are on the crystal's structure and ground state.", "r²SCAN can give a metal moments that are too large, or that the real one lacks, and can choose the wrong order."], "caution": "The crystal's structure or ground state is in some doubt; see the notes after the results.", "structure": {"cell": {"a": 10.722, "b": 11.305, "c": 11.8}, "sites": [["Sr", "8l", 0, 0.1849, 0.2653], ["Sr", "8m", 0.315, 0, 0.1679], ["Sr", "8n", 0.2227, 0.3235, 0], ["Mg", "2a", 0, 0, 0], ["Zn", "2c", 0.5, 0.5, 0], ["Zn", "4h", 0, 0.3399, 0.5], ["Zn", "4j", 0.5, 0, 0.3915]], "relaxed_in": "r²SCAN", "starting_structure": "a calculated one from the Alexandria database"}, "values": {"plasma_frequency_eV": 1.88, "rms_fermi_velocity_1e5_m_per_s": 2.69, "resistivity_times_mean_free_path_1e-16_ohm_m2": 41.1, "lowest_plasma_frequency_eV": 1.72, "highest_plasma_frequency_eV": 2.0, "resistivity_times_mean_free_path_along_best_axis_1e-16_ohm_m2": 35.7, "resistivity_times_mean_free_path_along_worst_axis_1e-16_ohm_m2": 47.7, "spin_polarisation_of_current_percent": 9}, "ground_state": {"method": "r²SCAN", "program": "dft", "energy_above_hull_meV_per_atom": 25, "magnetic_order": "ferrimagnetic", "kind_of_order_is_decided_in_this_method": false}, "notes_on_the_results": {"notes": ["The plasma frequency is 2.00 eV along a, 1.93 along b and 1.72 along c, with a root mean square of 1.88.", "The resistivity times λ is 35.7 × 10⁻¹⁶ Ω m² along a, 41.5 along b and 47.7 along c, with a harmonic mean of 41.1.", "The mean plasma frequency is 1.39 eV for the spin of the positive moments and 1.27 eV for the spin of the negative moments, which add in squares. In these sums the two spins have 0.38 and 0.36 states per eV and atom, with root-mean-square velocities of 2.78 and 2.60 × 10⁵ m/s. With one relaxation time, the current's spin polarisation is 9%, in favour of the spin of the positive moments.", "The remaining notes are on the crystal's structure and ground state.", "The magnetic order is undecided, since the lowest states are too close to rank with confidence."]}, "run_times": {"this_property": ["r²SCAN single point with band energies, 15 runs (18 atoms, 192 k-points, spin-polarised): from 96 s (bands at 24 k-points) to 5.5 min (bands at 647 k-points) on 16 vCPUs (AMD EPYC), summing to 51 min.", "BoltzTraP2, band interpolation and Boltzmann transport, 6 runs (18 atoms, 24 bands): from 4 s (24 irreducible k-points) to 63 s (2,589 irreducible k-points) on 4 vCPUs, summing to 93 s.", "Together these used 14 vCPU-hours."]}}